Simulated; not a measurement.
{"formula": "Pb2AcAgS4", "space_group": "Cmcm", "property": "Bader charges", "method": {"name": "r²SCAN+rVV10, with Bader's analysis of the density", "program": "our DFT code", "known_error": "In our tests on over 100 crystals, our DFT code's and VASP's mean charges of an element differed by 0.01 e in the median, and by about 0.3 e at most, in perchlorates, where our DFT code's match a calculation with all the electrons."}, "notes": ["Sites are numbered by element in the order of the structure's list, and are given only where an element's atoms differ by 0.05 e or more.", "A Bader charge is not an oxidation state: in a salt it's usually smaller, and in an alloy it also counts how the atoms share the space.", "Our own script averages the atoms' charges, and gives any maximum of the density on a bond between two like atoms of a non-metal or metalloid to those atoms.", "The values leave out spin–orbit coupling.", "The remaining notes are on the crystal's structure and ground state.", "r²SCAN+rVV10 puts Cu's and Ag's filled d levels too high, so such a compound's gap is typically 0.6 to 1.1 eV too narrow, and can close.", "With spin–orbit coupling a gap in r²SCAN+rVV10 is usually too narrow, so it needn't be nearer the real one than the gap without."], "structure": {"cell": {"a": 4.149, "b": 13.78, "c": 14.319}, "sites": [["Ag", "4c", 0, 0.1475, 0.25], ["Pb", "8f", 0, 0.37, 0.5546], ["Ac", "4c", 0, 0.8833, 0.25], ["S", "4a", 0, 0, 0], ["S", "4c", 0, 0.5391, 0.25], ["S", "8f", 0, 0.2844, 0.126]], "relaxed_in": "r²SCAN+rVV10", "starting_structure": "a calculated one from the Alexandria database"}, "values": {"mean_charges_e": {"Ag": 0.33, "Pb": 1.07, "Ac": 2.08, "S": -1.14}, "charges_of_unlike_sites_e": {"S1": -1.1, "S2": -1.13, "S3": -1.16}, "mean_basin_volumes_Å3": {"Ag": 19.7, "Pb": 23.8, "Ac": 25.1, "S": 28.1}}, "ground_state": {"method": "r²SCAN+rVV10", "program": "our DFT code", "energy_above_hull_meV_per_atom": 55, "magnetic_order": "none"}, "run_times": {"this_property": ["Our DFT code, r²SCAN+rVV10 single point with Bader charges (16 atoms, 96 k-points): 28 s on 16 vCPUs (Intel Xeon)."]}}